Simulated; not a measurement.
{"formula": "La3Ni3Ir", "space_group": "Cmcm", "property": "relaxed structure and formation energy", "method": {"name": "r²SCAN", "program": "dft", "known_error": "On alloys and other crystals with few anions or none in our tests, it missed measured formation enthalpies by 0.05 eV per atom and volumes by 1.5% on average. Its competing phases and elements may have used any of our builds. Put on one zero, their energies agreed within 0.13 meV per atom in nine of ten, but about one magnetic run in fifty ended in another state."}, "notes": ["A learned potential took the relaxation's first steps, and DFT finished it. No distortion of lower symmetry was looked for, except any that an order of spins or orbitals brings, so the crystal may be unstable against one.", "The values with spin–orbit coupling rest on a further run, with no atom moved. All the others leave it out.", "The hull is built from a list of measured and predicted phases of these elements, in the same method. Most of those were relaxed by a learned potential and then loosely by DFT, which in a few left the potential's cell as it was.", "In our tests the cohesive energies of 22 transition metals missed by 0.4 eV per atom on average, and a compound carries its elements' errors in proportion.", "The states at the Fermi level are averaged over about 0.1 eV.", "A label such as La1 counts that element's sites, in the structure's order.", "The formation energy is relative to double hcp La, ferromagnetic fcc Ni and fcc Ir.", "Our list of phases has no other structure of this formula, so none was compared."], "values": {"formation_energy_eV_per_atom": -0.395, "energy_above_hull_meV_per_atom": 55, "cohesive_energy_eV_per_atom": 5.09, "band_gap_eV": 0.0, "states_at_fermi_level_per_eV_per_atom": 0.7, "unenhanced_sommerfeld_coefficient_mJ_per_K2_per_mol_of_atoms": 1.65, "density_g_per_cm3": 9.01, "volume_Å3_per_atom": 20.66, "magnetic_order": "none", "formation_energy_with_spin_orbit_eV_per_atom": -0.392, "band_gap_with_spin_orbit_eV": 0.0, "states_at_fermi_level_with_spin_orbit_per_eV_per_atom": 0.72, "dimensions_of_bonding": 3, "is_polar": false, "nearest_neighbours_Å": {"Ni–Ni": 2.48, "Ni–Ir": 2.56, "La–Ni": 2.75}, "neighbours": {"La1": "7 Ni (1 at 2.89, 2 at 2.90 and 4 at 3.27 Å), 2 Ir at 3.45 Å and 6 La (2 at 3.52 and 4 at 3.60 Å)", "La2": "6 Ni at 2.75 to 3.19 Å, 3 Ir (1 at 2.82 and 2 at 3.45 Å) and 5 La (2 at 3.50, 1 at 3.52 and 2 at 3.60 Å)", "Ni1": "2 Ni at 2.48 Å (131° apart) and 7 La (1 at 2.89, 2 at 2.90 and 4 at 3.19 Å)", "Ni2": "2 Ni at 2.48 and 2.53 Å, 2 Ir at 2.56 Å and 6 La at 2.75 to 3.27 Å", "Ir": "4 Ni at 2.56 Å and 8 La (2 at 2.82 and 6 at 3.45 Å) [distorted icosahedron]"}, "lowest_mixture_of_other_formulas": [{"formula": "La7Ni16", "space_group": "I-42m", "share_of_atoms": 0.616, "formation_energy_eV_per_atom": -0.278, "structure_is_from": "the Materials Project"}, {"formula": "La5Ir3", "space_group": "P4/ncc", "share_of_atoms": 0.357, "formation_energy_eV_per_atom": -0.729, "structure_is_from": "the Materials Project"}, {"formula": "La2Ir", "space_group": "Pnma", "share_of_atoms": 0.027, "formation_energy_eV_per_atom": -0.685, "structure_is_from": "Alexandria"}], "energy_above_that_mixture_meV_per_atom": 55}, "structure": {"cell": {"a": 4.438, "b": 9.494, "c": 13.727}, "sites": [["La", "4c", 0, 0.0372, 0.25], ["La", "8f", 0, 0.261, 0.5982], ["Ni", "4c", 0, 0.3412, 0.25], ["Ni", "8f", 0, 0.45, 0.0856], ["Ir", "4a", 0, 0, 0]], "relaxed_in": "r²SCAN", "before_relaxation": {"source": "a calculated one from the Alexandria database", "space_group": "Cmcm", "cell": {"a": 4.462, "b": 9.639, "c": 13.636}, "sites": [["La", "4c", 0, 0.0318, 0.25], ["La", "8f", 0, 0.2644, 0.5983], ["Ni", "4c", 0, 0.3313, 0.25], ["Ni", "8f", 0, 0.4462, 0.0861], ["Ir", "4a", 0, 0, 0]]}}, "notes_on_the_results": {"notes": ["No lower state came from starting with parallel or opposed spins."]}, "run_times": {"relaxation_and_ground_state": ["The learned potential PET-OMat, first guess at the structure, which DFT may not use (14 atoms): 11 s on 4 vCPUs (AMD EPYC).", "r²SCAN single point, 3 runs (14 atoms): from 31 s (128 k-points, light settings) to 58 s (30 k-points, spin-polarised) on 4 vCPUs (Intel Xeon), summing to 2.0 min.", "r²SCAN single point, 9 runs: from 16 s (14 atoms, 120 k-points, spin-polarised, light settings) to 53 s (28 atoms, 64 k-points, spin-polarised, light settings) on 16 vCPUs, summing to 4.5 min.", "r²SCAN relaxation (14 atoms, 180 k-points, 7 steps): 27 s on 16 vCPUs (Intel Xeon).", "r²SCAN single point with band energies (14 atoms, 225 k-points, bands at 147 k-points): 33 s on 16 vCPUs (Intel Xeon).", "r²SCAN single point with density of states (14 atoms, 96 k-points, 768-point k-mesh for the density of states): 22 s on 16 vCPUs (Intel Xeon).", "r²SCAN+SOC single point with density of states (14 atoms, 96 k-points, 768-point k-mesh for the density of states): 69 s on 16 vCPUs (AMD EPYC).", "Together these used 2.0 vCPU-hours."]}}